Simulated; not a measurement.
{"formula": "KHg2RuCl8", "space_group": "P-1", "property": "electric field gradients and quadrupole couplings", "method": {"name": "r²SCAN+rVV10", "program": "dft", "known_error": "These runs use the DFT code's usual PAW data, as the ground state did."}, "notes": ["The gradients are for atoms at rest. Vzz is the tensor's principal value of largest size. A coupling is the size of eQVzz/h, for the isotope's tabulated quadrupole moment Q (Stone, IAEA, INDC(NDS)-0833, 2021). A site's number counts its element's sites in the structure's order.", "Spin–orbit coupling is left out, which can move the gradients at and beside Hg. In our tests it moved some heavy elements' by next to nothing, and Bi's in Bi₂Se₃ by over half.", "We haven't compared a gradient at Hg with measurement, so the known error doesn't cover it.", "The gradients are those of the magnetic state, whose order, uneven filling of the orbitals or slight distortion can give a site a gradient or an asymmetry that the structure's symmetry forbids. Where it makes a site's atoms differ, the largest is given. An NQR line leaves out the hyperfine field of that order, which would split it.", "The gradient at Ru depends on how its open d shell is filled, which spin–orbit coupling, left out here, can change. In our tests on four salts of Fe with nearly degenerate d orbitals, the splittings were mostly 1.6 to 3 times too large.", "The remaining notes are on the crystal's structure and ground state.", "Without a U, the gap in r²SCAN+rVV10 of a compound with moments on an open d shell can be several times too narrow.", "The magnetic orders were compared without spin–orbit coupling, which is strong on Ru, and can change which is lowest.", "r²SCAN+rVV10 can choose the wrong magnetic order, or give one to a crystal that really has none."], "caution": "Some of these results are doubtful; see the notes after them.", "structure": {"cell": {"a": 6.616, "b": 6.319, "c": 7.775, "alpha": 95.71, "beta": 91.88, "gamma": 91.17}, "sites": [["K", "1a", 0, 0, 0], ["Hg", "2i", 0.4846, 0.4807, 0.2419], ["Ru", "1g", 0, 0.5, 0.5], ["Cl", "2i", 0.1911, 0.7448, 0.6883], ["Cl", "2i", 0.1187, 0.6673, 0.2666], ["Cl", "2i", 0.2868, 0.2801, 0.4764], ["Cl", "2i", 0.4009, 0.234, 0.9485]], "relaxed_in": "r²SCAN+rVV10", "starting_structure": "a calculated one from the Alexandria database"}, "values": {"sites": {"K": {"Vzz_1e21_V_per_m2": -1.67, "asymmetry": 0.62, "isotope": "39K", "quadrupole_coupling_size_MHz": 2.43, "highest_NQR_line_MHz": 1.29}, "Hg": {"Vzz_1e21_V_per_m2": -10.1, "asymmetry": 0.86, "Vzz_axis": "towards a neighbouring Cl", "isotope": "201Hg", "quadrupole_coupling_size_MHz": 94.6, "highest_NQR_line_MHz": 52.8}, "Ru": {"Vzz_1e21_V_per_m2": -18.2, "asymmetry": 0.05, "isotope": "101Ru", "quadrupole_coupling_size_MHz": 203, "highest_NQR_line_MHz": 60.8}, "Cl1": {"Vzz_1e21_V_per_m2": 12.7, "asymmetry": 0.81, "isotope": "35Cl", "quadrupole_coupling_size_MHz": 25.1, "highest_NQR_line_MHz": 13.9}, "Cl2": {"Vzz_1e21_V_per_m2": 13.3, "asymmetry": 0.66, "isotope": "35Cl", "quadrupole_coupling_size_MHz": 26.2, "highest_NQR_line_MHz": 14.0}, "Cl3": {"Vzz_1e21_V_per_m2": 10.4, "asymmetry": 0.57, "isotope": "35Cl", "quadrupole_coupling_size_MHz": 20.6, "highest_NQR_line_MHz": 10.8}, "Cl4": {"Vzz_1e21_V_per_m2": -10.7, "asymmetry": 0.67, "isotope": "35Cl", "quadrupole_coupling_size_MHz": 21.0, "highest_NQR_line_MHz": 11.3}}}, "ground_state": {"method": "r²SCAN+rVV10", "program": "dft", "energy_above_hull_meV_per_atom": 18, "magnetic_order": "antiferromagnetic", "kind_of_order_is_decided_in_this_method": false}, "notes_on_the_results": {"notes": ["Where the asymmetry is near 1, Vzz's sign and axis say little.", "The remaining notes are on the crystal's structure and ground state.", "The crystal's relaxation moved far from the starting structure.", "The magnetic order is undecided, since the lowest states are too close to rank with confidence.", "The gap depends on the order: in r²SCAN+rVV10 and on the same k-points, another state, with a net moment of 1.0 μB per formula unit, has a gap that is 0.15 eV narrower."]}, "run_times": {"this_property": ["r²SCAN+rVV10 single point with electric field gradients (24 atoms, 63 k-points, spin-polarised): 44 s on 16 vCPUs (Intel Xeon)."]}}